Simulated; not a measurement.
{"film": "amorphous In–Ga–Zn oxide (In:Ga:Zn = 2:2:1)", "defect": "a proton", "series": "Protons in whole cells of amorphous In–Ga–Zn oxides, from film to film", "method": "Plane-wave PAW DFT in our DFT code, at the one k-point (¼, ¼, ¼) and at the film's own fixed lattice. r²SCAN found the structures, with the middle of a smooth cutoff at 330 eV in the searches and then at 540 eV. HSE06, DD-PBE0 and HISS are single points at those structures, at 510 eV. DD-PBE0 has 1/ε∞ = 0.278 of exact exchange, by the film's calculated ε∞, and HISS is a double range-separated hybrid. An even number of electrons was relaxed without spin, and then tested for a lower magnetic state in r²SCAN, but not in the hybrids. \"HSE06, relaxed\" has each structure converged again in HSE06. The search alone was at the k-point (½, ½, ½). A site is named by the metals about its O in the perfect film. The proton was relaxed from three starts on every O, and from more on the lower ones, with no anneal of the film. The hydride was relaxed in holes throughout the cell, and again about the lowest. A minimum or a hop wasn't kept if its atoms that move over 0.5 Å are 20 or more, and form a chain across the cell, and so join their own images. A glass can relax for good when it's disturbed. So at low or limiting minima the defect was undone and the film relaxed, and any gain of over 0.05 eV was added back there, and at each minimum that is nearer to that film than to the first. That test can miss a gain, so a low site may still owe some of its depth to one. It can also find a gain that a form hadn't taken, which puts that form too high. At −1, H was also searched throughout the cell as a hydroxyl beside two electrons that metals trap, mostly by drawing two metals together as the O between them made way. That search was at (¼, ¼, ¼), and passed over any form whose undoing left the glass itself lower. Each such form has its own correction for images. It had no hops, so how fast it arises is unknown. Hops between those minima were then tried in rounds, the likeliest to carry the flow first, by nudged elastic bands or from guessed saddles, and each saddle was converged and relaxed down both sides. It gets the lesser of their gains, and lies no lower than either. A converged elastic band also joins its own ends, at its top, and a low one that failed to was run longer, with twice the images. A band can step over a narrow saddle or a gain, or pass through a minimum or a hop that spans the cell, and so may join its ends too low. The search paired only minima whose O lie within 3.5 Å in the perfect film, and tried at most two hops between two O. But the film can shift two O together, so a last stage also allowed pairs whose O lie further apart, and any hop that was guessed to be low. It tried those that were likely to lower the way across, in up to six rounds. The long-range barrier is the top of the lowest way that was found from a site to its own periodic image, over the cell's lowest site, without the zero-point energy. The diffusivity D is that of one defect in equilibrium on the whole periodic network, as the mean of three axes. The search aims at the lowest way in any direction, so D is often that of one channel, which repeats from cell to cell. Rates are from harmonic transition-state theory with quantum modes and no thermal expansion, times Skodje and Truhlar's tunnelling factor for a parabolic barrier. A prefactor is one saddle's rate divided by exp(−barrier/kT), so it includes the zero-point energy, which the barrier leaves out. Every method's rate has r²SCAN's prefactor, in which any other mode within 15 cm⁻¹ of zero counts as 15. The modes are the whole cell's, at the search's settings. A site's share of the time includes its vibrations' free energy, and a rate from the lowest site counts only for that site's share. Only the sites and saddles that matter most were converged at 540 eV, and have their own hybrids and modes. The rest keep the search's energies, moved as those moved on average, though a hybrid can reorder them by a few tenths of an eV. A linear fit of ours, of the hybrids' energies to interatomic distances, then picked any further minima of charge +1 that a hybrid might put under the lowest, and up to three of those were converged too. One was passed over if it lay in another relaxed film, or if its own or a neighbour's undoing showed a gain in r²SCAN, or by that fit one of over half its depth in a hybrid. No value is the fit's. It also picked saddles to converge, where their assumed heights made a hybrid's way across seem too low or too high. A step's free energy is never taken as lower than that of either end. Where unconverged minima more than halved D in that way, the weightiest were converged too. A missed hop would make D too low, and a missed deeper site too high. A real film also has rarer and deeper sites than one cell, and other defects that trap, so fewer defects should move more slowly there. A formation energy has the Fermi level at the same method's conduction edge, with the atoms at rest, counts O from ½O₂ and H from ½H₂, and has Kumagai and Oba's correction for a charge's images, as the mean over the cell's converged structures at that charge. The level is the Fermi level at which the lowest forms that were found at the two charges tie, wherever they lie in the cell. It's counted from that edge, so one in the gap is negative. D at the edge is for the Fermi level at the conduction edge, if the proton freely becomes the cell's lowest hydride or, where that was searched, its lowest hydroxyl beside two trapped electrons, which are assumed not to move. It counts H's own three modes in each. A hydride can in fact hop, which may raise it by several decades where the (+1/−1) level is in the gap, while a lower form at −1 would lower it. In, Ga and Zn count as bonded to O within 2.65, 2.35 and 2.5 Å, and to H within 2.45, 2.2 and 2.25. A bond to O is broken or made if it passes that by 0.15 Å on both sides.", "film's_making": "The film is modelled by 8 cubic, periodic and stoichiometric cells of 168 atoms, with no surface and no hydrogen of their own. A learned potential cooled each from a melt, at 10 K/ps from 1,900 to 700 K, at no pressure. r²SCAN relaxed the cells to zero pressure, though a cube keeps a shear stress of about 1 GPa, and aged them: it put a vacancy (neutral, and +2) or a proton at each O, or a hydride beside each metal atom, relaxed, undid that and relaxed again, and kept any form that was over 0.04 eV lower with no O–O or metal–metal bond. A wider search can still find lower ones. A sputtered or ALD film isn't made so, and its structure may differ.", "known_errors": "In six cells of different compositions, r²SCAN's search went on with more starts at every O and about 70% more hops, but within its limits on which minima it pairs. That moved the barrier by at most 0.04 eV (3%), and D at 300 °C by at most 0.4 of a decade. An anneal by a learned potential, of 32 ps at up to 900 K, then led to a deeper site in two, by 0.12 and 0.18 eV (9 and 15% of the barrier, and about a decade in D), or in all six, by up to 0.5, if changes that span the cell count. In 14 cells the lowest site and the two weightiest saddles were converged again in a cell eight times as large, in r²SCAN at the lower cutoff and with no new search. The heights of 27 saddles moved by 0.12 eV (root mean square; 9% of the mean barrier), and by up to 0.3, while 1 didn't converge. None of those cells was of lowered density. Some of a site's depth in a hybrid may be a gain of the film's that r²SCAN lacks. The remaining tests were of single hops in such films. At the full cutoff and with opposite finite differences, 12 hops' r²SCAN prefactors moved by 0.08 of a decade (root mean square; 20%), but the harmonic approximation itself wasn't tested. At the same structures, 31 r²SCAN barriers differed in VASP by 0.05 eV (root mean square; 6%). Against the RPA at the same structures, 36 barriers of defects with H were on average 12% lower in r²SCAN, and 7 to 8% in HSE06 and DD-PBE0, while HISS's scattered by 12%. For 24 of bare vacancies, the root mean square difference was 5% in HSE06 and DD-PBE0, 10% in r²SCAN and 14% in HISS.", "lab_check": "For H⁺ in crystalline In₂O₃, HSE06's diffusivity at 450 °C was 6 times the measured one, within our bar of 30 times, but its activation energy was 44% (0.21 eV) too high, which misses our bar of 25%. In amorphous InGaZnO₄, HSE06's diffusivity (a geometric mean of eight cells) was off from four measured ones by a factor of 12 (from the logarithms' root mean square), within the bar of 30, being about 12 times too low at 100 °C and 19 times too high at 400. Its activation energy was 54% (0.44 eV) over the slope through those four, which misses the bar of 25%, and the other methods' were 46 to 68% over. The search was widened after the first comparison, in which HSE06 had a factor of 14 and 61%. The four are from one study, by way of a later paper's figure, of films rich in H whose ratio we took to be 1:1:1, and don't lie on one line: deuterium's slope up to 200 °C is 0.89 eV, and H's from 300 °C is 1.29. In crystalline ZnO, where we set no bar as measured slopes disagree, HSE06's diffusivity at 300 °C was about 85 times two measured ones, which traps may lower. Models of films' anneals and transistors' drift that were built on like calculations have missed their tests against measurements.", "cell": {"name": "cell 6", "atoms": "In28 Ga28 Zn14 O98", "side_Å": 13.03, "film's_density_g/cm³": 5.88, "defects_per_cm³": "5e+20"}, "search": "438 relaxations and 459 tried hops (9 of them in the last stage) gave 405 minima and 344 saddles that were kept. Of those, 2 sites and 17 tops were converged at 540 eV and kept, which in r²SCAN at 300 °C have 99% of the defect's time and 79% of the resistance. The main ones are given.", "lowest_sites": [{"site": "O 144 (In2Zn)", "hydrogen": [{"nearest_O_Å": 0.984, "next_O_Å": 1.85, "between_those_O_Å": 2.82, "nearest_O's_metals": "Zn at 1.99 Å (4 O), In at 2.12 Å (6 O), In at 2.55 Å (6 O)", "Bader_charge_e": 0.62}], "film's_change": {"furthest_move": "Zn by 0.47 Å", "bonds_broken": "1 Zn–O"}, "over_the_lowest_eV": {"r²SCAN": 0.0, "HSE06": 0.0, "DD-PBE0": 0.0, "HISS": 0.0, "HSE06, relaxed": 0.0}, "share_of_the_defect's_time_in_r²SCAN": {"100 °C": "98%", "400 °C": "88%"}}, {"site": "O 88 (InGaZn)", "hydrogen": [{"nearest_O_Å": 0.978, "next_O_Å": 2.06, "between_those_O_Å": 2.97, "nearest_O's_metals": "Ga at 1.91 Å (4 O), In at 2.16 Å (5 O)", "Bader_charge_e": 0.61}], "film's_change": {"furthest_move": "O by 1.75 Å", "move_over_0.5_Å": "5 O, 1 Zn and 1 In", "bonds_broken": "3 In–O and 4 Zn–O", "bonds_made": "2 In–O and 2 Zn–O"}, "over_the_lowest_eV": {"r²SCAN": 0.13, "HSE06": 0.22, "DD-PBE0": 0.23, "HISS": 0.32, "HSE06, relaxed": 0.22}, "share_of_the_defect's_time_in_r²SCAN": {"100 °C": "2%", "400 °C": "8%"}, "notes": ["Here or in a minimum beside it the film itself has relaxed for good, for which 0.33 eV, from the search, was added to every method's energy."]}], "lowest_way_across_in_r²SCAN": {"steps": 13, "sites": "O 135 (In2Ga), O 88 (InGaZn), O 75 (InGaZn), O 142 (Ga2Zn2), O 154 (InGaZn2), O 131 (InGaZn2), O 139 (InGa2Zn), O 160 (In2Zn), O 135 (In2Ga)"}, "limiting_steps": [{"step": "the film rearranges about the defect", "top": "a saddle", "sites": ["Ga2Zn2"], "H_moves_Å": 0.14, "film's_change": {"furthest_move": "Zn by 1.40 Å", "move_over_0.5_Å": "1 Zn", "bonds_broken": "2 Zn–O", "bonds_made": "2 Zn–O"}, "hydrogen": [{"nearest_O_Å": 0.976, "next_O_Å": 2.03, "between_those_O_Å": 2.9, "nearest_O's_metals": "Zn at 2.03 Å (5 O), Ga at 2.05 Å (5 O), In at 2.44 Å (5 O)", "Bader_charge_e": 0.62}], "atoms_within_3.5_Å_of_the_moving_H_xyz": "H 0.00 0.00 0.00; O 0.26 0.19 -0.92; O -0.34 0.73 1.87; Zn 2.02 1.20 -0.95; O -0.85 -2.14 1.32; Ga 0.81 -1.17 -2.36; O 2.61 0.71 1.00; Ga -2.07 1.31 1.68; Zn -0.30 -1.00 2.85; O 0.05 -2.68 -1.51; O -3.00 0.65 0.19; In -1.87 -2.46 -0.46; In -0.95 1.50 -2.58; Ga 2.64 -1.12 1.43; Zn 1.16 1.53 2.66; O 2.06 -2.60 0.60; O -0.36 -0.26 -3.46", "imaginary_wavenumber_cm⁻¹": 82, "over_the_lowest_site_eV": {"r²SCAN": 0.96, "HSE06": 0.91, "DD-PBE0": 0.88, "HISS": 0.72, "HSE06, relaxed": 0.92}, "prefactor_from_r²SCAN's_lowest_site_THz": {"100 °C": 0.084, "200 °C": 0.12, "300 °C": 0.14, "400 °C": 0.16}, "share_of_the_network's_resistance_in_r²SCAN": {"100 °C": "48%", "400 °C": "43%"}}, {"step": "the proton moves to another O", "top": "a saddle", "sites": ["GaZn2", "InGaZn2"], "H_moves_Å": 1.57, "film's_change": {"furthest_move": "Zn by 1.06 Å", "move_over_0.5_Å": "1 Zn", "bonds_broken": "1 Zn–O", "bonds_made": "1 Zn–O"}, "hydrogen": [{"nearest_O_Å": 1.235, "next_O_Å": 1.25, "between_those_O_Å": 2.46, "nearest_O's_metals": "Ga at 1.87 Å (4 O), Zn at 2.11 Å (4 O), Zn at 2.15 Å (5 O)", "Bader_charge_e": 0.61}], "atoms_within_3.5_Å_of_the_moving_H_xyz": "H 0.00 0.00 0.00; O 1.03 0.64 0.25; O -0.97 -0.79 0.02; Zn 1.75 -1.29 0.73; Ga 0.64 0.96 2.04; O 0.59 -0.94 2.30; Ga -1.86 -1.26 -1.51; O -1.03 1.84 -1.92; In -1.55 -1.41 1.98; Ga 0.07 0.73 -2.86; O -1.09 1.47 2.45; O -0.62 -1.00 -2.86; Zn 2.17 1.99 -0.97; O 1.88 0.66 -2.49; O 2.58 -1.99 -0.77", "imaginary_wavenumber_cm⁻¹": 1036, "over_the_lowest_site_eV": {"r²SCAN": 1.27, "HSE06": 1.3, "DD-PBE0": 1.3, "HISS": 1.35, "HSE06, relaxed": 1.3}, "prefactor_from_r²SCAN's_lowest_site_THz": {"100 °C": 2100.0, "200 °C": 830.0, "300 °C": 480.0, "400 °C": 340.0}, "share_of_the_network's_resistance_in_r²SCAN": {"100 °C": "36%", "400 °C": "5%"}}, {"step": "the proton turns on its O", "top": "a saddle", "sites": ["In2Zn"], "H_moves_Å": 2.53, "film's_change": {"furthest_move": "O by 0.64 Å", "move_over_0.5_Å": "1 O"}, "hydrogen": [{"nearest_O_Å": 0.965, "next_O_Å": 2.3, "between_those_O_Å": 3.0, "nearest_O's_metals": "In at 2.12 Å (5 O), In at 2.15 Å (6 O)", "Bader_charge_e": 0.56}], "atoms_within_3.5_Å_of_the_moving_H_xyz": "H 0.00 0.00 0.00; O -0.58 0.76 0.14; Zn 2.01 0.68 0.60; O 1.32 -1.10 1.54; In -2.47 -0.18 0.38; Ga -0.05 -2.36 1.48; O -1.58 -1.46 1.84; In -0.01 2.71 0.80; O 1.78 2.22 -0.71; O 0.78 -0.67 -2.90; O 1.58 1.71 2.14; O -2.63 -1.59 -1.12; O 3.23 -0.37 -0.42; O -0.13 -3.28 -0.13", "imaginary_wavenumber_cm⁻¹": 475, "over_the_lowest_site_eV": {"r²SCAN": 1.23, "HSE06": 1.31, "DD-PBE0": 1.32, "HISS": 1.44, "HSE06, relaxed": 1.31}, "prefactor_from_r²SCAN's_lowest_site_THz": {"100 °C": 32.0, "200 °C": 28.0, "300 °C": 27.0, "400 °C": 26.0}, "share_of_the_network's_resistance_in_r²SCAN": {"100 °C": "1%", "400 °C": "8%"}}, {"step": "the proton moves to another O", "top": "a saddle", "sites": ["InGaZn2", "InGaZn"], "H_moves_Å": 2.68, "film's_change": {"furthest_move": "O by 1.43 Å", "move_over_0.5_Å": "2 O, 1 Zn and 1 In", "bonds_broken": "4 In–O and 1 Zn–O", "bonds_made": "1 In–O and 2 Zn–O"}, "hydrogen": [{"nearest_O_Å": 1.19, "next_O_Å": 1.27, "between_those_O_Å": 2.45, "nearest_O's_metals": "Zn at 1.88 Å (4 O), Ga at 1.88 Å (5 O)", "Bader_charge_e": 0.6}], "atoms_within_3.5_Å_of_the_moving_H_xyz": "H 0.00 0.00 0.00; O 0.27 -0.89 0.74; O -0.11 0.98 -0.79; Zn -0.95 -0.12 1.95; In 1.45 -0.52 -1.78; Ga -1.85 1.53 -1.19; O -0.14 -2.17 -1.58; Ga 0.83 -2.60 0.17; O -0.82 1.83 1.86; O -2.77 -0.12 -1.29; Zn 0.27 3.03 0.83; O 2.43 -2.17 -0.83; In -1.59 -1.14 -2.76; O -2.88 -0.88 1.59; O 0.22 -0.11 -3.42", "imaginary_wavenumber_cm⁻¹": 881, "over_the_lowest_site_eV": {"r²SCAN": 1.25, "HSE06": 1.26, "DD-PBE0": 1.27, "HISS": 1.33, "HSE06, relaxed": 1.25}, "prefactor_from_r²SCAN's_lowest_site_THz": {"100 °C": 220.0, "200 °C": 93.0, "300 °C": 55.0, "400 °C": 39.0}, "share_of_the_network's_resistance_in_r²SCAN": {"100 °C": "0%", "400 °C": "1%"}, "sets_the_barrier_in": ["HSE06", "DD-PBE0", "HISS", "HSE06, relaxed"]}, {"step": "the proton moves to another O", "top": "a saddle", "sites": ["In2Zn", "In2Ga"], "H_moves_Å": 2.24, "film's_change": {"furthest_move": "O by 0.56 Å", "move_over_0.5_Å": "1 O", "bonds_broken": "1 In–O"}, "hydrogen": [{"nearest_O_Å": 1.235, "next_O_Å": 1.3, "between_those_O_Å": 2.53, "nearest_O's_metals": "Ga at 1.94 Å (4 O), In at 2.16 Å (5 O)", "Bader_charge_e": 0.61}], "atoms_within_3.5_Å_of_the_moving_H_xyz": "H 0.00 0.00 0.00; O 0.42 -0.47 -1.06; O -0.30 0.54 1.14; Zn 1.46 0.38 1.95; Ga -0.41 0.50 -2.53; O -0.40 2.11 -1.68; In -2.20 -0.10 1.85; O 1.82 2.21 0.74; In 3.00 0.24 -0.81; In 1.03 -2.47 -1.61; Ga 1.14 2.79 -0.96; O -2.72 -1.55 0.46; O -3.06 1.16 0.28; Zn -2.00 2.56 -0.61; O 3.12 -0.30 1.17", "imaginary_wavenumber_cm⁻¹": 1222, "over_the_lowest_site_eV": {"r²SCAN": 1.26, "HSE06": 1.38, "DD-PBE0": 1.43, "HISS": 1.65, "HSE06, relaxed": 1.37}, "prefactor_from_r²SCAN's_lowest_site_THz": {"100 °C": 24000.0, "200 °C": 5500.0, "300 °C": 2400.0, "400 °C": 1500.0}, "share_of_the_network's_resistance_in_r²SCAN": {"100 °C": "0%", "400 °C": "0%"}, "sets_the_barrier_in": ["r²SCAN"]}], "long-range_barrier_eV": {"r²SCAN": 1.26, "HSE06": 1.26, "DD-PBE0": 1.27, "HISS": 1.33, "HSE06, relaxed": 1.25}, "its_range_across_methods": {"eV": 0.08, "percent_of_their_mean": 6}, "that_barrier_plus_the_lowest_site's_formation_energy_eV": {"r²SCAN": -0.05, "HSE06": 0.15, "DD-PBE0": 0.56, "HISS": 0.52, "HSE06, relaxed": 0.19}, "level_(+1/−1)_between_the_lowest_forms,_with_H⁻_alone_at_−1,_from_the_conduction_edge_eV": {"r²SCAN": 0.96, "HSE06": 0.78, "DD-PBE0": 0.35, "HISS": 0.34, "HSE06, relaxed": 0.74}, "that_level_with_the_lower_of_H⁻_and_a_hydroxyl_beside_two_trapped_electrons_eV": {"r²SCAN": 0.7, "HSE06": 0.52, "DD-PBE0": 0.12, "HISS": 0.22, "HSE06, relaxed": 0.42}, "methods_agree_on_that_one's_sign": true, "diffusivity": {"100 °C": {"log10_of_D_in_cm²/s": {"r²SCAN": -16.5, "HSE06": -16.6, "DD-PBE0": -16.6, "HISS": -17.4, "HSE06, relaxed": -16.6}, "range_in_decades": 0.9, "log10_of_D_at_the_edge": "the same", "proton's_over_deuteron's_in_r²SCAN": 2.7}, "200 °C": {"log10_of_D_in_cm²/s": {"r²SCAN": -13.5, "HSE06": -13.4, "DD-PBE0": -13.4, "HISS": -14.0, "HSE06, relaxed": -13.5}, "range_in_decades": 0.6, "log10_of_D_at_the_edge": "the same", "proton's_over_deuteron's_in_r²SCAN": 1.6}, "300 °C": {"log10_of_D_in_cm²/s": {"r²SCAN": -11.5, "HSE06": -11.4, "DD-PBE0": -11.4, "HISS": -11.8, "HSE06, relaxed": -11.5}, "range_in_decades": 0.4, "log10_of_D_at_the_edge": "the same", "proton's_over_deuteron's_in_r²SCAN": 1.3}, "400 °C": {"log10_of_D_in_cm²/s": {"r²SCAN": -10.1, "HSE06": -10.0, "DD-PBE0": -10.0, "HISS": -10.2, "HSE06, relaxed": -10.0}, "range_in_decades": 0.3, "log10_of_D_at_the_edge": "the same", "proton's_over_deuteron's_in_r²SCAN": 1.2}}, "Arrhenius_fit_of_D": {"activation_energy_eV": {"r²SCAN": 1.06, "HSE06": 1.09, "DD-PBE0": 1.11, "HISS": 1.19, "HSE06, relaxed": 1.09}, "log10_of_D0_in_cm²/s": {"r²SCAN": -2.2, "HSE06": -1.8, "DD-PBE0": -1.7, "HISS": -1.3, "HSE06, relaxed": -1.8}}, "notes": ["The defect was undone at 64 minima of charge +1, and gains of up to 0.33 eV were added back at 33 of all 405. Without that, r²SCAN's barrier in the search would be 1.45 eV and not 1.25."], "run_times": ["rough r²SCAN relaxations of a search, in our DFT code, 62 runs (168 atoms): 33 to 507 s each on 4 vCPUs (AMD EPYC, Intel Xeon).", "rough r²SCAN searches for saddles, from guesses or nudged elastic bands, with their descents, in our DFT code, 150 runs (169 atoms): 795 to 6,046 s each on 4 vCPUs (AMD EPYC, Intel Xeon).", "rough r²SCAN nudged elastic bands with twice the images, and their saddles and descents, in our DFT code, 2 runs (169 atoms): 620 to 695 s each on 8 vCPUs (AMD EPYC).", "rough r²SCAN searches for saddles, from guesses or nudged elastic bands, with their descents, in our DFT code, 9 runs (169 atoms): 186 to 419 s each on 8 vCPUs (AMD EPYC, Intel Xeon).", "rough r²SCAN relaxations of a search, in our DFT code, 8 runs (168 atoms): 25 to 71 s each on 8 vCPUs (AMD EPYC, Intel Xeon).", "r²SCAN relaxation and single point, in our DFT code, 2 runs (169 atoms): 13 to 17 s each on one H200.", "single points in HSE06, DD-PBE0, HISS, with the search for lower states, in our DFT code, 11 runs (169 atoms): 37 to 58 s each on one H200.", "HSE06 relaxation and single point, in our DFT code, 2 runs (169 atoms): 22 to 29 s each on one H200.", "the whole cell's rough r²SCAN force constants, by finite differences, in our DFT code, 11 runs (169 atoms): 130 to 170 s each on one H200.", "r²SCAN saddle search and single point, in our DFT code, 9 runs (169 atoms): 15 to 22 s each on one H200.", "HSE06 saddle search and single point, in our DFT code, 9 runs (169 atoms): 29 to 67 s each on one H200.", "the molecule H₂ in each method, in our DFT code (2 atoms): 50 s on one H200.", "r²SCAN saddle search and single point, in our DFT code, 7 runs (169 atoms): 247 to 591 s each on 8 vCPUs (AMD EPYC, Intel Xeon).", "single points in HSE06, DD-PBE0, HISS, with the search for lower states, in our DFT code, 8 runs (169 atoms): 43 to 51 s each on one H100.", "HSE06 saddle search and single point, in our DFT code, 7 runs (169 atoms): 31 to 71 s each on one H100.", "the whole cell's rough r²SCAN force constants, by finite differences, in our DFT code, 7 runs (169 atoms): 146 to 202 s each on one H100.", "r²SCAN relaxation and single point, in our DFT code (169 atoms): 172 s on 8 vCPUs (AMD EPYC).", "HSE06 relaxation and single point, in our DFT code (169 atoms): 27 s on one H100."]}